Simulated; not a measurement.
{"formula": "AlP", "space_group": "F-43m", "property": "the gap in a hybrid whose exact exchange follows the crystal's screening at every distance", "method": {"name": "a range-separated dielectric-dependent hybrid, starting from the crystal as relaxed in r²SCAN", "program": "dft", "run_in": "DD-RSH-CAM", "in_general": "DD-RSH-CAM (Chen et al., 2018, Phys. Rev. Materials 2, 073803) has full exact exchange at short range, and at long range a share 1/ε∞, by r²SCAN. Elements beyond Ni bring spin–orbit coupling, except beside some lanthanides. Zero-point motion is omitted. On 37 semiconductors without O or Cu, at measured cells, its mean error was 0.16 eV, and plain HSE06's 0.22. Many oxides' gaps are 0.5 to 1 eV too wide. The DFT code gives the permittivity, the screening and the levels. Our own scripts fit the range, and find the band edges, taking levels between the k-mesh's points from a like hybrid of shorter range."}, "notes": ["The DFT code calculated the crystal as relaxed in r²SCAN, with no atom moved, and made its orbitals self-consistent in the dielectric-dependent hybrid DD-RSH-CAM. Here its share of exact exchange falls from 100% at short range to 13.7% at long range, and the rest is PBE's. The share is half way down when two electrons are 0.40 Å apart.", "The share at long range is the inverse of the electronic permittivity, which by perturbation theory in r²SCAN is 7.33."], "values": {"band_gap_by_DD-RSH-CAM_in_eV": 2.51, "excess_of_the_least_direct_gap_over_the_band_gap_by_DD-RSH-CAM_in_eV": 1.82, "electronic_permittivity_by_r²SCAN": 7.33, "inverse_range_of_the_screening_in_Å⁻¹": 1.2}, "structure": {"cell": {"a": 5.479}, "sites": [["Al", "4a", 0, 0, 0], ["P", "4c", 0.25, 0.25, 0.25]], "relaxed_in": "r²SCAN", "starting_structure": "a measured one from the Crystallography Open Database"}, "notes_on_the_results": {"notes": ["The inverse range, μ = 1.20 Å⁻¹, is fitted to the screening, as calculated at 168 wavevectors in the random-phase approximation on r²SCAN's bands.", "Band gap in DD-RSH-CAM, without spin–orbit coupling: 2.51 eV, indirect, from Γ to X. The least direct gap is 4.33 eV, at Γ."]}, "run_times": {"this_calculation": ["r²SCAN DFPT permittivity and Born charges with their ground state (2 atoms, 6×6×6 k-mesh, 6×6×6 k-mesh for the field's response in a reduced basis): 8 s on 4 vCPUs (Intel Xeon 6975P-C).", "RPA@r²SCAN dielectric matrix at one q-point with its ground state (2 atoms, 2×2×2 k-mesh, 369 empty bands, 150 eV screening cutoff): 2 s on 4 vCPUs (Intel Xeon).", "DD-RSH-CAM single point (2 atoms, 6×6×6 k-mesh): 2 s on 16 vCPUs (AMD EPYC).", "DD-RSH-CAM's screened stand-in single point with band energies (2 atoms, 6×6×6 k-mesh, bands at 2 k-points): 10 s on 16 vCPUs (AMD EPYC).", "Together these used 3.9 vCPU-minutes."]}}